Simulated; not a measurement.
{"formula": "ScInSe2", "space_group": "R3m", "property": "lattice thermal conductivity", "of": {"temperature_K": 300}, "method": {"name": "harmonic phonons by finite displacements in r²SCAN+rVV10", "program": "Our DFT code for the forces and phonopy 4.13 for the interpolation, with our own scripts for the force constants and sums", "known_error": "In our tests of r²SCAN, 11 of 136 crystals with a measured structure had an imaginary mode, and in 7 crystals whose lowest mode was at 20i to 73i cm⁻¹, VASP's lay within 9 cm⁻¹ of it."}, "notes": ["In a metal an imaginary mode can depend on the functional: in our test on a compound without moments, one of about 70i cm⁻¹ in r²SCAN was a real 75 in PBEsol.", "The k-points can move a metal's low modes far: in our tests a denser mesh raised one by half in one metal, and made a large imaginary one real in another.", "Wavevectors q are in the reciprocal axes of the conventional cell."], "caution": "Some of these results are doubtful; see the notes after them.", "values": {"conductivity_W_per_m_K": null}, "structure": {"cell": {"a": 3.869, "c": 23.192}, "sites": [["Sc", "3a", 0, 0, 0], ["In", "3a", 0, 0, 0.168], ["Se", "3a", 0, 0, 0.3999], ["Se", "3a", 0, 0, 0.6007]], "relaxed_in": "r²SCAN+rVV10", "starting_structure": "a calculated one from the Alexandria database"}, "ground_state": {"method": "r²SCAN+rVV10", "program": "our DFT code", "energy_above_hull_meV_per_atom": 46, "magnetic_order": "none"}, "notes_on_the_results": {"notes": ["No conductivity was calculated, since the Boltzmann equation needs every phonon to be real.", "With so small a gap the electrons are smeared by 0.15 eV, as a metal's are, which can put some of them across it.", "There are imaginary modes at 1 of the 4 wavevectors that were calculated. The lowest calculated mode is 10i cm⁻¹ at q = (0, 1/2, 1). It has 98% of its kinetic energy on In, and moves the atoms mostly along c. In moves furthest. So the crystal, as calculated, would probably distort at 0 K, unless zero-point motion prevents it. Heat can make such a structure stable, which harmonic phonons can't show. The interpolation between the waves goes down to 27i cm⁻¹, which may be its own error.", "The remaining notes are on the crystal's structure and ground state.", "Another structure of this formula, one built by analogy with a form of TlScSe₂, in space group R-3m, lies 10 meV per atom below the crystal.", "In r²SCAN+rVV10, a gap as narrow as this crystal's is often half the real one, or less."]}, "run_times": {"this_property": ["Our DFT code, r²SCAN+rVV10 single point (4 atoms, 1,936 k-points): 35 s on 4 vCPUs (AMD EPYC).", "Our DFT code, r²SCAN+rVV10 single point, 45 runs: from 14 s (4 atoms, 3,200 k-points) to 3.8 min (8 atoms, 1,600 k-points) on 16 vCPUs, summing to 44 min.", "phonopy, phonon spectrum and thermal properties from given force constants (4 atoms): 2 s on 4 vCPUs (AMD EPYC).", "phonopy, phonon density of states from given force constants (4 atoms): 1 s on 4 vCPUs (AMD EPYC).", "Together these used 12 vCPU-hours."]}}